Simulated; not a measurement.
{"formula": "CuP2Se", "space_group": "Pbca", "property": "point defect", "of": {"defect": "Se vacancy"}, "method": {"name": "HSE06 supercell at one k-point, with the atoms held where r²SCAN+rVV10 left them after a search in PBEsol, and corrected for its size", "program": "VASP 6.6.1, with our DFT code for the band gap and the permittivities, and pydefect 0.10.1 for the correction", "known_error": "Seven anion vacancies' levels were 0.5 eV from measured ones on average."}, "notes": ["Charges from +2 to −2 were calculated, in a supercell of 128 atoms whose images lie 12.9 Å apart. There, at one mean-value k-point, away from Γ, VASP relaxed 13 defect structures with PBEsol, and then, with r²SCAN+rVV10, the best at each charge that the defect held. A relaxation stops, often at its first step in the second functional, once it is predicted to gain under 4 meV more in the first or 8 meV in the second, and that gain is counted. One that runs out of steps may have up to 50 meV left. The size correction (after Kumagai and Oba) uses a static permittivity of 10.3 to 14.8 by axis.", "VASP then ran HSE06 on one of the defect's structures and on the perfect cell, with the atoms held. Those are the states that were stable in r²SCAN or might become so, and the hybrid hasn't tested any other charge. The valence-band top is the perfect cell's highest level, moved by r²SCAN's step from its k-point to the true top, and the gap of 1.5 eV is HSE06's by our DFT code.", "The remaining notes are on the crystal's structure and ground state.", "r²SCAN+rVV10 puts Cu's and Ag's filled d levels too high, so such a compound's gap is typically 0.6 to 1.1 eV too narrow, and can close."], "values": {"host_band_gap_eV": 1.46, "stable_charges": [0], "transition_levels": []}, "structure": {"cell": {"a": 5.596, "b": 6.492, "c": 16.638}, "sites": [["Cu", "8c", 0.1613, 0.0742, 0.1205], ["P", "8c", 0.1975, 0.7161, 0.4072], ["P", "8c", 0.1959, 0.52, 0.996], ["Se", "8c", 0.0095, 0.7447, 0.6807]], "relaxed_in": "r²SCAN+rVV10", "starting_structure": "a calculated one from the Materials Cloud three-dimensional crystals database, as copied in the data set Massive Atomic Diversity"}, "ground_state": {"method": "r²SCAN+rVV10", "program": "our DFT code", "energy_above_hull_meV_per_atom": 0, "magnetic_order": "none"}, "notes_on_the_results": {"notes": ["The defect is neutral at every Fermi level, with no level found in the gap. No positive state was found to be stable in the gap. No negative state was found to be stable in the gap.", "Counting from the valence-band top, the study from r²SCAN+rVV10's energies, in the same gap, has no level in the gap.", "At a charge of 0, its nearest P (at first 2.29 Å away) moves about 0.25 Å inwards, and its 2 nearest Cu (at first 2.40 to 2.45 Å away) move about 0.55 Å outwards."]}, "run_times": {"this_property": ["Our DFT code, r²SCAN single point (32 atoms, 18 k-points): 38 s on 4 vCPUs (Intel Xeon).", "Our DFT code, r²SCAN single point (32 atoms, 72 k-points): 14 s on 16 vCPUs (AMD EPYC).", "Our DFT code, r²SCAN single point with band energies, 3 runs (32 atoms, 40 k-points): from 19 s (bands at 23 k-points) to 37 s (bands at 79 k-points) on 16 vCPUs (AMD EPYC), summing to 80 s.", "Our DFT code, HSE06 single point with band energies (32 atoms, 30 k-points, bands at 4 k-points): 69 min on 32 vCPUs (AMD EPYC).", "Our DFT code, r²SCAN single point with band energies (32 atoms, 36 k-points, bands at 4 k-points): 17 s on 16 vCPUs (AMD EPYC).", "Our DFT code, r²SCAN DFPT Γ-point phonons, permittivity and Born charges with their ground state (32 atoms, 40 k-points, further k-points of its own for the field's response): 4.0 min on 16 vCPUs (AMD EPYC).", "pydefect, finite-size charge corrections, 10 runs: 2 to 4 s each on 4 vCPUs (AMD EPYC), summing to 30 s.", "Its runs, timed or not, include those on the perfect crystal, and the semilocal search for the defect's structures."]}}